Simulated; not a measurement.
{"step": "Al(N(CH3)2)3* → Al(N(CH3)2)2* + N(CH3)2*", "covered_by": "Al*, 29 in the cell, or 15.9 a nm²", "face": "θ-CuAl₂(001)", "about": "Part of a network of reactions for the thermal atomic layer deposition of CuAl2 on itself. The slab was cut from the crystal at rev-vdW-DF2's lattice (a = 6.044, c = 4.870 Å), and is 7.1 Å thick, with its lowest 55% of atoms held and Al outermost. In rev-vdW-DF2 it had the lowest surface energy of 29 endings of 9 low-index faces that aren't polar, each in its smallest cell, at chemical potentials midway between those of the film's equilibria with its two neighbouring solids. In rev-vdW-DF2's tests of this slab with Cl, CO and an adatom, a finer k-mesh than the energies' moved an energy of adsorption by up to 0.07 eV (5.8%), a wider cell (where the site was the same) by 0.02 eV (1.8%), and more held layers by 0.10 eV (8.0%), where the percentages are of those energies' mean size. The film is taken to be this form of the crystal, though it may grow in another, or be amorphous.", "method": "Plane-wave PAW DFT in our DFT code. rev-vdW-DF2 made the structures and vibrations, from starts that learned potentials proposed, and r²SCAN+rVV10, optB88-vdW and RPBE are single points on those structures. optB88-vdW is close kin to rev-vdW-DF2, so their agreement shows little. RPBE has no dispersion, so it binds large fragments too weakly, to the slab and to each other. A star marks what is adsorbed. Energies are electronic, with no zero-point energy unless they say so. PET-MAD ran with D3 dispersion. The slab is Al80Cu30, with its lowest 60 atoms held, in a cell of 1.83 nm² by 30 Å, with a dipole correction. Its k-mesh is 2×2 shifted for structures and 3×3 for energies, which are extrapolated from a Gaussian smearing of 0.2 eV. Each energy had a search for lower electronic states. rev-vdW-DF2's also tested for a magnet, and the other methods have spin only where it found one. In a bond or a structure the slab's atoms are marked (s) and the layer's (l), and z is from the slab's highest atom under the layer alone. Atoms count as bonded within 1.22 times the sum of their covalent radii plus 0.1 Å, and hollows of different stacking aren't told apart. Wavenumbers are with the slab held still, so by the reduced mass the stretch of a bond to one of its atoms is too low, by up to about half where that atom is much the lighter. The layer is held still too, so the stretch of a heavy atom's bond to one of its light atoms can be several times too low. The layer serves as the surface. Its atoms stay near their places in the lowest arrangement found in which all touch the slab, and none of the slab's moves by over about 1.8 Å. Each energy is taken against that layer alone. Whatever the equation names is added to the whole layer. Whether such a layer would form, or last at a process's temperature, isn't tested here. Each reactant and product is at its lowest found, in a cell of its own with the whole layer.", "the_layer_alone_in_rev-vdW-DF2": {"copies_by_their_bonds": {"Al to 4 Al and 1 Cu": 9, "Al to 2 Al": 7, "Al to 1 Al": 7, "no bond to the slab": 3, "Al to 3 Al": 2, "Al to 3 Al and 1 Cu": 1}, "contacts_of_bonding_length_between_copies": {"Al–Al": 73}}, "search": "The learned potential PET-MAD began 18 scans and 40 guesses with the bonds half made, and refined the lowest. DFT tried 3 of its lowest paths, and a lower one may exist. Moves between sites are taken to be faster than the step.", "known_errors": ["Against 15 barriers of small molecules on Ru, Rh, Ir and NiAl, derived from measurements (three are those of functionals that match molecular beams, one of them RPBE), the mean absolute error was 0.41 eV (46% of the mean size) in rev-vdW-DF2, 0.50 (55%) in r²SCAN+rVV10, 0.35 (39%) in optB88-vdW and 0.16 (18%) in RPBE. On average rev-vdW-DF2 put the 7 from the gas 0.56 eV (77%) too low, the 5 splittings on the surface 0.29 eV (31%) too low and the 3 recombinations 0.28 eV (22%) too high. In rev-vdW-DF2, 29 differences between them of over 0.2 eV (0.87 on average) were 58% off, and 86% had the right sign. So rev-vdW-DF2 missed our pass mark (0.2 eV and 25%, with differences under 50% off and 85% right in sign). RPBE met it. Trends between faces are barely tested. No measured case had a halogen, a precursor or a large ligand, or was on Mo or a silicide.", "In all 26 whole reactions that were checked against tabulated enthalpies (of metal halides, carbonyls and RuO₄), all four methods put the way from the gaseous precursor to the film too far uphill, by a mean 1.6 to 1.9 eV a molecule (47% to 57% of the mean size). Their spread doesn't show this error, and how it's shared among the steps is unknown.", "That check is of clean faces. Among spectators only two values were checked, water's binding among O on Ru and CO's barrier to burning among O on Rh (with 0.44 of a layer, against the measured 0.5), and the mean absolute error was 0.18 eV (20% of the mean size) in rev-vdW-DF2, 0.33 (37%) in r²SCAN+rVV10, 0.18 (21%) in optB88-vdW and 0.27 (30%) in RPBE. These are too few for a pass.", "A lower arrangement may exist. A fragment that is no step's reactant has seldom had such a start.", "Of 161 random states and tops on covered faces, a search twice as long from another seed found one lower by over 0.1 eV for 29 (18%), by 1.12 eV at most, and only a higher one for 25. It found one for 1 of the 2 that had none.", "In 14 random cases with no spin in the narrower cells, VASP's r²SCAN+rVV10 gave the saddles' heights over their two ends within 0.008 eV of this program's on average (1.0% of their mean size), and 0.04 eV at worst."], "outcome": "The top is a saddle that was converged on DFT's forces, with a negative curvature along its mode. DFT relaxations from its two sides gave the structures before and after it. Those could stop at 0.05 eV/Å, so either may be a shelf and no true minimum.", "top_above_the_reactants_eV": {"covered": {"rev-vdW-DF2": 0.62, "r²SCAN+rVV10": 0.62, "optB88-vdW": 0.73, "RPBE": 0.42, "range": "0.31 eV, 52% of their mean size (0.11 eV without RPBE)"}, "clean": {"rev-vdW-DF2": 0.87, "r²SCAN+rVV10": 1.09, "optB88-vdW": 0.84, "RPBE": 0.59}}, "top_above_the_free_molecule_eV": {"covered": {"rev-vdW-DF2": -1.99, "r²SCAN+rVV10": -2.22, "optB88-vdW": -2.07, "RPBE": -0.6, "range": "1.62 eV, 94% of their mean size (0.23 eV without RPBE)", "signs": "agree"}, "clean": {"rev-vdW-DF2": -1.82, "r²SCAN+rVV10": -1.83, "optB88-vdW": -1.95, "RPBE": -0.48}}, "rise_of_the_top_from_the_clean_face_eV": {"rev-vdW-DF2": -0.18, "r²SCAN+rVV10": -0.39, "optB88-vdW": -0.11, "RPBE": -0.13, "range": "0.28 eV, 138% of their mean size (0.28 eV without RPBE)", "signs": "agree"}, "rates": {"about": "By transition-state theory, at kT/h over the highest in free energy of the top and the two sides, with no tunnelling, diffusion or count of equivalent paths. Where two fragments meet, a constant is per site, and is to be multiplied by both coverages. The adsorbate's atoms vibrate harmonically on a rigid slab, with imaginary modes and those under 50 cm⁻¹ raised to that, which understates the entropy of what is loosely bound. They leave out the layer's own vibrations and the entropy of its arrangements. The products apart have no energy here, so no rise to them is counted.", "°C": [200, 300, 400], "forward": {"rev-vdW-DF2_zero_point_change_to_the_top_eV": -0.04, "rev-vdW-DF2_prefactor_over_the_top_at_300_°C_per_s": "1.3e+13", "log10_rate_constant_per_s": {"rev-vdW-DF2": [6.9, 8.0, 8.8], "r²SCAN+rVV10": [6.9, 8.0, 8.8], "optB88-vdW": [5.7, 7.0, 8.0], "RPBE": [9.0, 9.8, 10.3], "range": [3.3, 2.8, 2.3], "range_without_RPBE": [1.2, 1.0, 0.8]}}, "from_the_gas": {"about": "Of an ideal gas that is trapped at every collision, and then either leaves or takes this step, on 15 sites a nm².", "collisions_per_site_and_s_at_10_Pa": [6400.0, 5800.0, 5400.0], "log10_chance_per_collision": {"rev-vdW-DF2": [0.0, 0.0, 0.0], "r²SCAN+rVV10": [0.0, 0.0, 0.0], "optB88-vdW": [0.0, 0.0, 0.0], "RPBE": [-0.3, -1.0, -1.6], "range": [0.3, 1.0, 1.6], "range_without_RPBE": [0.0, 0.0, 0.0]}}}, "in_rev-vdW-DF2": {"apart": {"Al(N(CH3)2)3*": "Al to 2 Al; N to 1 Al (×2)"}, "along_the_path": {"before": {"eV_against_the_top_on_the_structures_mesh": -0.49, "parting_Al1–N24_Å": 2.0, "bonded": "Al to 3 Al; N to 1 Al (×2)"}, "top": {"eV_against_the_top_on_the_structures_mesh": 0.0, "parting_Al1–N24_Å": 3.18, "bonded": "Al to 3 Al; N to 1 Al (×2)"}, "after": {"eV_against_the_top_on_the_structures_mesh": -0.07, "parting_Al1–N24_Å": 4.24, "bonded": "Al to 3 Al; N to 1 Al (×2)"}}, "at_the_top": {"bonds_to_the_slab_Å": {"Al1–Al(l)": [2.62, 2.88, 2.88], "N6–Al(l)": [1.99], "N24–Al(l)": [1.84]}, "own_bonds_Å": {"Al1–N6": 1.97, "C2–N6": 1.49, "N6–C7": 1.48, "Al1–N15": 1.8, "C11–N15": 1.45, "N15–C16": 1.45, "C20–N24": 1.46, "N24–C25": 1.46}, "bader_charge_e": "not given, as its basins were doubtful", "work_function_eV": {"the_layer_alone": 4.29, "with_it": 3.78}, "wavenumbers_cm-1": "48i 55 61 67 77 87 112 114 126 154 171 189 193 200 211 224 241 246 251 255 263 274 292 311 355 368 461 495 498 622 875 927 968 1013 1041 1051 1071 1074 1078 1091 1114 1119 1131 1138 1157 1204 1225 1252 1387 1388 1391 1408 1410 1411 1413 1416 1417 1423 1427 1433 1438 1442 1447 1455 1460 1466 2845 2852 2853 2857 2870 2881 2891 2906 2908 2911 2959 2963 2965 2973 2975 2984 2998 3019", "structure_Å": "Al1 0.00 0.00 4.46; C2 0.34 -2.71 5.37; H3 -0.66 -2.81 4.92; H4 0.88 -3.67 5.25; H5 0.22 -2.50 6.44; N6 1.10 -1.62 4.70; C7 2.44 -1.48 5.33; H8 2.34 -1.15 6.38; H9 3.04 -0.75 4.78; H10 2.97 -2.45 5.31; C11 -2.34 0.90 5.82; H12 -2.37 1.88 6.35; H13 -3.13 0.26 6.26; H14 -2.62 1.08 4.77; N15 -1.04 0.28 5.91; C16 -0.66 0.02 7.29; H17 -1.33 -0.72 7.77; H18 -0.69 0.94 7.90; H19 0.37 -0.37 7.35; C20 1.43 2.82 6.04; H21 0.50 2.99 5.48; H22 1.16 2.33 7.00; H23 1.87 3.81 6.28; N24 2.35 1.98 5.27; C25 3.56 1.70 6.03; H26 3.34 1.13 6.95; H27 4.28 1.12 5.43; H28 4.08 2.63 6.34; Al(l) 0.03 1.52 2.33; Al(l) -1.32 -1.07 2.13; Al(l) 1.17 -1.99 2.75; Al(l) 2.38 2.11 3.43"}}, "doubts": ["Some of these results are doubtful; see the notes after them."], "notes_on_the_results": {"doubts": ["In rev-vdW-DF2 1 of 4 starts of Al(N(CH3)2)3* didn't stay as they were. The lowest of those moved an atom of the surface by 1.7 Å, 0.21 eV above the given state.", "The top moves an atom of the slab or the layer by 0.93 Å, so it doesn't simply lie on the face as that was cut."]}, "run_times": ["a search for a fragment's layers with the learned potential PET-MAD (140 atoms): 4,751 s on 16 vCPUs (AMD EPYC).", "anneals by molecular dynamics, and relaxations with a learned potential, and not DFT (139 atoms): 157 s on one shared H100.", "relaxations with a learned potential, and not DFT (139 atoms): 3 s on one shared H100.", "rev-vdW-DF2 relaxation of a slab in our DFT code, 5 runs (139 atoms): 76 to 296 s each on 16 vCPUs (AMD EPYC, Intel Xeon).", "rev-vdW-DF2 single point on a slab in our DFT code, with a search for lower electronic states, 2 runs (139 atoms): 48 to 547 s each on 16 vCPUs (AMD EPYC, Intel Xeon).", "a search for a fragment's poses with the learned potential PET-MAD (167 atoms): 2,456 s on 16 vCPUs (AMD EPYC).", "a search for a step's saddles with the learned potential PET-MAD (167 atoms): 1,029 s on 16 vCPUs (AMD EPYC).", "rev-vdW-DF2 search for a saddle and its ends in our DFT code, with the learned potential PET-MAD choosing the steps (167 atoms): 1,459 s on 16 vCPUs (AMD EPYC).", "a run of our DFT code that needed more memory, 2 runs (139 to 167 atoms): 433 to 1,007 s each on 16 vCPUs (Intel Xeon).", "rev-vdW-DF2 single point on a slab in our DFT code, with a search for lower electronic states, 2 runs (139 to 167 atoms): 211 to 400 s each on 32 vCPUs (Intel Xeon).", "r²SCAN+rVV10 single point on a slab in our DFT code, with a search for lower electronic states, 2 runs (139 to 167 atoms): 281 to 388 s each on 16 vCPUs (AMD EPYC, Intel Xeon).", "optB88-vdW single point on a slab in our DFT code, with a search for lower electronic states, 2 runs (139 to 167 atoms): 80 to 140 s each on 16 vCPUs (AMD EPYC, Intel Xeon).", "RPBE single point on a slab in our DFT code, with a search for lower electronic states, 2 runs (139 to 167 atoms): 186 to 268 s each on 16 vCPUs (Intel Xeon).", "rev-vdW-DF2 force constants of an adsorbate by finite differences in our DFT code, 5 runs (167 atoms): 1,254 to 2,072 s each on 16 vCPUs (AMD EPYC, Intel Xeon)."]}